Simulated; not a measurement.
{"formula": "La21Mo8C12Bi7", "space_group": "Fm-3m", "property": "relaxed structure and formation energy", "method": {"name": "r²SCAN", "program": "dft", "known_error": "On alloys and other crystals with few anions or none in our tests, it missed measured formation enthalpies by 0.05 eV per atom and volumes by 1.5% on average. Its competing phases and elements may have used any of our builds. Put on one zero, their energies agreed within 0.13 meV per atom in nine of ten, but about one magnetic run in fifty ended in another state."}, "notes": ["A learned potential took the relaxation's first steps, and DFT finished it. No distortion of lower symmetry was looked for, except any that an order of spins or orbitals brings, so the crystal may be unstable against one.", "The values with spin–orbit coupling rest on a further run, with no atom moved and the spins started along c. All the others leave it out.", "The hull is built from a list of measured and predicted phases of these elements, in the same method. Most of those were relaxed by a learned potential and then loosely by DFT, which in a few left the potential's cell as it was.", "In our tests the cohesive energies of 22 transition metals missed by 0.4 eV per atom on average, and a compound carries its elements' errors in proportion.", "Without spin–orbit coupling, which lowers free atoms of Tl, Pb, Bi and Po, the cohesive energy is too high.", "The states at the Fermi level are averaged over about 0.1 eV.", "A label such as La1 counts that element's sites, in the structure's order.", "Our list of phases has no other structure of this formula, so none was compared.", "r²SCAN can give a metal moments that are too large, or that the real one lacks, and can choose the wrong order."], "caution": "Some of these results are doubtful; see the notes after them.", "values": {"formation_energy_eV_per_atom": -0.614, "energy_above_hull_meV_per_atom": 0, "cohesive_energy_eV_per_atom": 5.51, "band_gap_eV": 0.0, "states_at_fermi_level_per_eV_per_atom": 0.59, "unenhanced_sommerfeld_coefficient_mJ_per_K2_per_mol_of_atoms": 1.38, "density_g_per_cm3": 7.2, "volume_Å3_per_atom": 25.43, "magnetic_order": "antiferromagnetic", "kind_of_order_is_decided_in_this_method": false, "net_moment_μB_per_formula_unit": 0.0, "formation_energy_with_spin_orbit_eV_per_atom": -0.605, "band_gap_with_spin_orbit_eV": 0.0, "states_at_fermi_level_with_spin_orbit_per_eV_per_atom": 0.61, "dimensions_of_bonding": 3, "is_polar": false, "nearest_neighbours_Å": {"Mo–C": 2.09, "La–C": 2.55, "La–Bi": 3.44}, "neighbours": {"La1": "6 Bi at 3.54 Å and 8 La at 3.91 Å", "La2": "3 C at 2.86 Å, 3 Mo at 3.28 Å, 3 Bi at 3.44 Å and 1 La at 3.91 Å", "La3": "2 C at 2.55 Å (83° apart), 2 Mo at 3.35 Å, 3 Bi (2 at 3.55 and 1 at 4.10 Å) and 9 La (1 at 3.81, 4 at 4.07 and 4 at 4.10 Å)", "Mo": "3 C at 2.09 Å, 3 Mo at 2.66 Å and 6 La (3 at 3.28 and 3 at 3.35 Å)", "C": "2 Mo at 2.09 Å (79° apart) and 4 La (2 at 2.55 and 2 at 2.86 Å) [CMo₂La₄ octahedron, uneven bonds, angles 79 to 98°]", "Bi1": "12 La at 4.10 Å [cuboctahedron]", "Bi2": "9 La (4 at 3.44, 1 at 3.54 and 4 at 3.55 Å)"}, "lowest_mixture_of_other_formulas": [{"formula": "La2Mo2C3", "space_group": "P2_1/c", "share_of_atoms": 0.583, "formation_energy_eV_per_atom": -0.287, "structure_is_by_analogy": true}, {"formula": "La2Bi", "space_group": "I4/mmm", "share_of_atoms": 0.375, "formation_energy_eV_per_atom": -0.917, "structure_is_from": "the Materials Project"}, {"formula": "LaBi", "space_group": "Fm-3m", "share_of_atoms": 0.042, "formation_energy_eV_per_atom": -1.312, "structure_is_from": "the Materials Project"}], "energy_above_that_mixture_meV_per_atom": -48}, "structure": {"cell": {"a": 16.966}, "sites": [["La", "4a", 0, 0, 0], ["La", "32f", 0.1331, 0.1331, 0.1331], ["La", "48i", 0.5, 0.1707, 0.1707], ["Mo", "32f", 0.3055, 0.3055, 0.3055], ["C", "48g", 0.0998, 0.25, 0.25], ["Bi", "4b", 0.5, 0.5, 0.5], ["Bi", "24e", 0.2087, 0, 0]], "relaxed_in": "r²SCAN", "before_relaxation": {"source": "a guess, made by putting other elements into another crystal's structure, and relaxing or resizing it with learned potentials", "space_group": "Fm-3m", "cell": {"a": 16.887}, "sites": [["La", "4a", 0, 0, 0], ["La", "32f", 0.1336, 0.1336, 0.1336], ["La", "48i", 0.5, 0.1685, 0.1685], ["Mo", "32f", 0.3076, 0.3076, 0.3076], ["C", "48g", 0.102, 0.25, 0.25], ["Bi", "4b", 0.5, 0.5, 0.5], ["Bi", "24e", 0.2093, 0, 0]]}}, "notes_on_the_results": {"notes": ["Through its 3 C, La2 shares edges with 3 Mo, and corners with 9 La (La–C–La 98 to 157°). Through its 2 C, La3 shares an edge with 1 La, and corners with 4 La (La–C–La 98°) and 4 Mo. Through its 3 C, Mo shares edges with 3 La, and corners with 6 La and 3 Mo (Mo–C–Mo 79°). That count leaves out Bi.", "The formation energy is relative to double hcp La, bcc Mo, graphite and rhombohedral Bi.", "The relaxed crystal is itself among the listed phases, one built by analogy with a form of La₂₁Mn₈C₁₂Bi₇.", "The magnetic order is undecided, since the orders that were compared may have ended in different structures or states.", "In its magnetic order, a distortion shifts atoms by up to 0.03 Å, which is averaged out in the structure that is given."]}, "run_times": {"relaxation_and_ground_state": ["The learned potential PET-MAD, first guess at the structure, which DFT may not use (48 atoms): 12 s on 4 vCPUs (AMD EPYC).", "r²SCAN single point (48 atoms, 2×2×2 k-mesh, spin-polarised): 59 s on 4 vCPUs (Intel Xeon).", "r²SCAN single point, 6 runs (light settings): from 9 s (48 atoms, 3×3×3 k-mesh) to 3.6 min (96 atoms, 32 k-points, spin-polarised) on 16 vCPUs (Intel Xeon), summing to 13 min.", "r²SCAN relaxation, 7 runs (spin-polarised): from 83 s (48 atoms, 5×5×5 k-mesh, 2 steps) to 47 min (96 atoms, 64 k-points, 5 steps) on 16 vCPUs (Intel Xeon), summing to 1.7 h.", "r²SCAN single point with band energies (96 atoms, 64 k-points, bands at 26 k-points, spin-polarised): 4.6 min on 16 vCPUs (AMD EPYC).", "r²SCAN single point with density of states (96 atoms, 16 k-points, 128-point k-mesh for the density of states, spin-polarised): 5.8 min on 16 vCPUs (Intel Xeon).", "r²SCAN+SOC single point with density of states (96 atoms, 16 k-points, 128-point k-mesh for the density of states): 21 min on 32 vCPUs (AMD EPYC).", "Together these used 45 vCPU-hours."]}}